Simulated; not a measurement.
{"series": "The size of Sc on a site of Zn in crystals with a gap, at the charge 0", "what_changes": "the host", "about": "These values are gathered from the members' own records, and the series may have further members that aren't given here. A pair of members is compared in the methods that have both. The methods disagree on it if two put it in opposite orders, each by more than any stated margin, and it's otherwise too close to tell if one is within that margin. Signs are counted likewise. A percentage is null where the mean size is within the margin. Agreement between methods doesn't show that they're right.", "quantities": [{"quantity": "the relaxation volume, in Å³", "methods_and_checks": ["Plane-wave PAW DFT, from supercells' stresses, with each method on its own lattice. Against measurements, and as a share of their mean size, HSE06 missed the volumes of 12 dopants in Si, Ge, GaAs and diamond by 20% on average, the pressure shifts of 16 levels in Si, Ge, GaAs and InP by 19%, and the traceless dipoles of 6 defects in Si and diamond by 26%, with every clear sign right. Most of those levels' shifts are largely the band's own. No other host was checked, and so no oxide or nitride."], "members": [{"member": "zinc-blende ZnS", "HSE06": 11.9, "DD-r²SCAN": 12.2, "r²SCAN": 11.9}, {"member": "zinc-blende ZnTe", "HSE06": 17.1, "DD-r²SCAN": 17.4, "r²SCAN": 17.0}], "agreement": {"margin": 0.7, "all methods": {"on_each_member's_sign": {"agree": 2, "disagree": 0}, "on_each_pair's_order": {"agree": 1, "disagree": 0}}, "DD-r²SCAN against HSE06": {"on_each_member's_sign": {"agree": 2, "disagree": 0}, "on_each_pair's_order": {"agree": 1, "disagree": 0}, "mean_difference": 0.3, "mean_absolute_difference_as_percent_of_the_mean_size": 2.1, "mean_absolute_difference_in_changes_between_members_as_percent_of_their_mean_size": 0.0}, "r²SCAN against HSE06": {"on_each_member's_sign": {"agree": 2, "disagree": 0}, "on_each_pair's_order": {"agree": 1, "disagree": 0}, "mean_difference": -0.05, "mean_absolute_difference_as_percent_of_the_mean_size": 0.3, "mean_absolute_difference_in_changes_between_members_as_percent_of_their_mean_size": 1.9}}}]}